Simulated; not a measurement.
{"formula": "PbSn2Se2S", "space_group": "Fmm2", "property": "relaxed structure and formation energy", "method": {"name": "r²SCAN+rVV10", "program": "dft"}, "notes": ["A learned potential took the relaxation's first steps, and DFT finished it. No distortion of lower symmetry was looked for, except any that an order of spins or orbitals brings, so the crystal may be unstable against one.", "The hull is built from a list of measured and predicted phases of these elements, in the same method. Most of those were relaxed by a learned potential and then loosely by DFT, which in a few left the potential's cell as it was.", "Without spin–orbit coupling, which lowers free atoms of Tl, Pb, Bi and Po, the cohesive energy is too high.", "The formation energy is relative to fcc Pb, grey Sn, trigonal Se and orthorhombic S₈.", "Our list of phases has no other structure of this formula, so none was compared.", "Without spin–orbit coupling, the gap in r²SCAN+rVV10 of a compound of Pb, Bi or Po can be far wider than the real one, as it is in PbTe and Bi₂Te₃.", "With spin–orbit coupling a gap in r²SCAN+rVV10 is usually too narrow, so it needn't be nearer the real one than the gap without."], "caution": "Some of these results are doubtful; see the notes after them.", "values": {"formation_energy_eV_per_atom": -0.51, "energy_above_hull_meV_per_atom": 47, "cohesive_energy_eV_per_atom": 3.6, "band_gap_eV": 0.19, "gap_is_direct": false, "least_direct_gap_eV": 0.25, "density_g_per_cm3": 6.58, "volume_Å3_per_atom": 26.68, "magnetic_order": "none", "formation_energy_with_spin_orbit_eV_per_atom": -0.469, "band_gap_with_spin_orbit_eV": 0.0, "states_at_fermi_level_with_spin_orbit_per_eV_per_atom": null, "dimensions_of_bonding": 3, "is_polar": true, "nearest_neighbours_Å": {"Sn–Se": 2.86, "Pb–S": 2.91}, "neighbours": {"Pb": "4 S (1 at 2.91, 2 at 2.99 and 1 at 3.08 Å) and 2 Se at 3.04 Å [PbS₄Se₂ octahedron, angles 87 to 93°]", "Sn": "5 Se at 2.86 to 3.14 Å and 1 S at 2.92 Å [SnSe₅S octahedron, angles 85 to 93°]", "Se": "5 Sn at 2.86 to 3.14 Å and 1 Pb at 3.04 Å", "S": "4 Pb (1 at 2.91, 2 at 2.99 and 1 at 3.08 Å) and 2 Sn at 2.92 Å"}, "lowest_mixture_of_other_formulas": [{"formula": "PbSe", "space_group": "Fm-3m", "share_of_atoms": 0.333, "formation_energy_eV_per_atom": -0.669, "structure_is_from": "the Materials Project"}, {"formula": "SnS", "space_group": "Pnma", "share_of_atoms": 0.333, "formation_energy_eV_per_atom": -0.522, "structure_is_from": "the Materials Project"}, {"formula": "SnSe", "space_group": "Pnma", "share_of_atoms": 0.333, "formation_energy_eV_per_atom": -0.478, "structure_is_from": "the Materials Project"}], "energy_above_that_mixture_meV_per_atom": 47}, "structure": {"cell": {"a": 5.97, "b": 17.906, "c": 5.991}, "sites": [["Pb", "4a", 0, 0, 0], ["Sn", "8c", 0, 0.1631, 0.495], ["Se", "8c", 0, 0.1694, 0.9715], ["S", "4a", 0, 0, 0.4864]], "relaxed_in": "r²SCAN+rVV10", "before_relaxation": {"source": "a calculated one from the Alexandria database", "space_group": "Fmm2", "cell": {"a": 6.034, "b": 18.135, "c": 6.048}, "sites": [["Pb", "4a", 0, 0, 0], ["Sn", "8c", 0, 0.1633, 0.495], ["Se", "8c", 0, 0.1694, 0.9807], ["S", "4a", 0, 0, 0.4876]]}}, "notes_on_the_results": {"notes": ["The values with spin–orbit coupling rest on a further run, with no atom moved. All the others leave it out. In our tests on four compounds of Pb, formation energies lay 0.12 eV per atom below measured enthalpies on average without the coupling, and 0.03 below with it. Its states at the Fermi level have no value with spin–orbit coupling, since the mesh of k-points doesn't resolve so few.", "With a gap as narrow as this crystal's, r²SCAN+rVV10 can put the wrong valley lowest, as it does in Ge.", "Through its 2 Se and 4 S, Pb shares edges with 4 Pb and 8 Sn, and corners with 4 Pb (Pb–S–Pb 177 to 180°) and 2 Sn. Through its 5 Se and 1 S, Sn shares edges with 4 Pb and 8 Sn, and corners with 1 Pb and 5 Sn (Sn–S/Se–Sn 173 to 178°).", "No moments survive from a start with parallel spins.", "The band gap is indirect, from a point near k = (0.47, 1, 0.47) to a point near k = (0.44, 0.5, 0.54). At their nearest, the two edges' k-points lie 0.19 Å⁻¹ apart. The least direct gap lies at a point near k = (0.46, 0.5, 0.54). Here k is in the reciprocal axes of the conventional cell.", "With spin–orbit coupling it has no gap, as the valence and conduction bands touch."], "on_the_method": {"known_error": "On compounds with a large volume per atom in our tests, it missed measured formation enthalpies by 0.06 eV per atom and volumes by 1.7% on average. Its competing phases and elements may have used any of our builds. Put on one zero, their energies agreed within 0.13 meV per atom in nine of ten, but about one magnetic run in fifty ended in another state."}}, "run_times": {"relaxation_and_ground_state": ["The learned potential PET-MAD, first guess at the structure, which DFT may not use (6 atoms): 6 s on 4 vCPUs (AMD EPYC).", "r²SCAN+rVV10 single point, 3 runs (6 atoms): from 13 s (72 k-points) to 26 s (64 k-points, spin-polarised) on 4 vCPUs (Intel Xeon), summing to 61 s.", "r²SCAN+rVV10 relaxation (6 atoms, 135 k-points, 8 steps): 51 s on 4 vCPUs (Intel Xeon).", "r²SCAN+rVV10 single point with band energies (6 atoms, 144 k-points, bands at 153 k-points): 23 s on 16 vCPUs (Intel Xeon).", "r²SCAN+rVV10 single point with band energies, 3 runs (6 atoms, 144 k-points): from 24 s (bands at 39 k-points) to 34 s (bands at 81 k-points) on 4 vCPUs (Intel Xeon), summing to 85 s.", "r²SCAN+rVV10+SOC single point with band energies, 2 runs (6 atoms, 72 k-points): 15 s (bands at 14 k-points) and 45 s (with a search for the band edges over many further k-points) on 16 vCPUs (Intel Xeon).", "r²SCAN+rVV10+SOC single point with density of states (6 atoms, 135 k-points, 1,080-point k-mesh for the density of states): 34 s on 16 vCPUs (Intel Xeon).", "Together these used 45 vCPU-minutes."]}}